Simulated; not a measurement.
{"formula": "AmCdBi2", "space_group": "I4/mmm", "property": "electric field gradients and quadrupole couplings", "method": {"name": "r²SCAN+rVV10", "program": "dft", "known_error": "In our tests on 74 crystals, none a known magnet or with a U, 83 quadrupole couplings lay typically 10% from the measured ones, but small ones can be far off, and in four salts with nearly degenerate d orbitals Fe's Mössbauer splittings were mostly 1.6 to 3 times too large."}, "notes": ["The gradients are for atoms at rest. Vzz is the tensor's principal value of largest size. A coupling is the size of eQVzz/h, for the isotope's tabulated quadrupole moment Q (Stone, IAEA, INDC(NDS)-0833, 2021, and for Bi arXiv:2503.19488). A site's number counts its element's sites in the structure's order. The gradients are calculated with harder PAW data than usual, which can change the gradients at elements other than Bi by about a tenth.", "Spin–orbit coupling is left out, which can move the gradients at and beside Am and Bi. In our tests it moved some heavy elements' by next to nothing, and Bi's in Bi₂Se₃ by over half.", "The gradients are those of the magnetic state, whose order, uneven filling of the orbitals or slight distortion can give a site a gradient or an asymmetry that the structure's symmetry forbids. Where it makes a site's atoms differ, the largest is given. An NQR line leaves out the hyperfine field of that order, which would split it.", "The remaining notes are on the crystal's structure and ground state.", "One compound that might be among its lowest competing phases, Am₂₁Cd₄Bi₁₈ (structure by analogy, space group C2/m, with 86 atoms in its primitive cell), went uncalculated, so the energy above the hull may be too low.", "Rough estimates, from structures that learned potentials relaxed, put some other structures of this formula higher, and DFT didn't calculate them.", "Nearly all the compounds of Am from which the hull is built are copies of like elements' compounds, so a missing competing phase is likelier than usual.", "A partly filled 5f shell has several states in r²SCAN, and a calculation can end in one that is up to 0.1 eV per atom above the lowest, with another gap and another ranking of the magnetic orders. In our tests, r²SCAN's volumes for metals with moments on americium ran from 4 to 15% too large. In our tests against measurement, r²SCAN bound trivalent americium too weakly, by about 0.8 eV for each Am atom, and tetravalent by 0.4. So it can make americium divalent where it really isn't.", "The ground state's moments on americium are the spins alone, without the orbital moments that spin–orbit coupling brings. In trivalent americium, the usual kind, the orbital moment cancels the spin, so americium may really have no moment.", "DFT can miss strong correlation in the 5f bands of americium, so the real states at the Fermi level may be quite different.", "r²SCAN+rVV10 can give a metal moments that are too large, or that the real one lacks, and can choose the wrong order."], "caution": "Some of these results are doubtful; see the notes after them.", "values": {"sites": {"Am": {"Vzz_1e21_V_per_m2": null}, "Cd": {"Vzz_1e21_V_per_m2": -2.29, "asymmetry": 0.0}, "Bi1": {"Vzz_1e21_V_per_m2": -77.0, "asymmetry": 0.57, "Vzz_axis": "along c", "isotope": "209Bi", "quadrupole_coupling_size_MHz": 786, "highest_NQR_line_MHz": 127}, "Bi2": {"Vzz_1e21_V_per_m2": 53.6, "asymmetry": 0.0, "Vzz_axis": "along c", "isotope": "209Bi", "quadrupole_coupling_size_MHz": 547, "highest_NQR_line_MHz": 91.2}}}, "structure": {"cell": {"a": 4.615, "c": 21.306}, "sites": [["Am", "4e", 0, 0, 0.1168], ["Cd", "4d", 0, 0.5, 0.25], ["Bi", "4c", 0, 0.5, 0], ["Bi", "4e", 0, 0, 0.3457]], "relaxed_in": "r²SCAN+rVV10", "starting_structure": "a calculated one, made by putting other elements into a structure from the Materials Project or the Crystallography Open Database, with its cell estimated from like compounds, by learned potentials and a fit to DFT's volumes"}, "ground_state": {"method": "r²SCAN+rVV10", "program": "dft", "energy_above_hull_meV_per_atom": 0, "magnetic_order": "antiferromagnetic"}, "notes_on_the_results": {"notes": ["In 10²¹ V/m², Vzz comes out as +6.06 (asymmetry 0.00) at Am. That isn't given as a value, since the f shell may be partly filled, and this calculation can't be relied on for which of its orbitals are filled.", "By Löwdin's projections, Bi1's p orbital along the axis of Vzz holds 1.30 electrons, and the two across it 0.97 each on average; Bi2's p orbital along the axis of Vzz holds 1.17 electrons, and the two across it 1.29 each on average. These counts move charge from anions to cations, so they compare only between sites with like neighbours, and to about 0.03 electron. In our tests such counts followed large changes of a gradient, but not always those of about 10%.", "At Cd, a coarser mesh of k-points may change the gradient by up to a quarter, or by 0.04 × 10²¹ V/m² where it is small."]}, "run_times": {"this_property": ["r²SCAN+rVV10 single point with electric field gradients, 2 runs (16 atoms, spin-polarised, 800 eV cutoff): 5.5 min (256 k-points) and 8.7 min (392 k-points) on 16 vCPUs (Intel Xeon).", "r²SCAN+rVV10 single point (16 atoms, 256 k-points, spin-polarised): 1.7 min on 16 vCPUs (Intel Xeon).", "Together these used 4.2 vCPU-hours."]}}